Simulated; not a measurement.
{"formula": "Co2NiGa8", "space_group": "Cmmm", "property": "orbital make-up of the electronic states", "method": {"name": "r²SCAN, with Löwdin's projections of the states", "program": "our DFT code", "known_error": "In our tests on 61 crystals, our DFT code and VASP agreed within 0.05 eV on a centre and 1 point on a share nine times in ten, but another choice of orbitals often changes a share by 10 to 60% of itself, and typically moves a centre by 0.1 eV, or by 0.3 for an early metal's d and 0.7 for a metal's p."}, "notes": ["Our DFT code projects the states on free atoms' orbitals, made orthogonal by Löwdin's method, and our own script averages over energy, so counts and shares are approximate.", "A shell's centre is the mean energy of the middle 80% of its filled states, over all its element's atoms, and its marks are the means around their 10% and 90% points. Its count includes its share of the bonds, so a formally empty shell has one too.", "Energies are from the Fermi level, and states are counted down to −12 eV, or −17 for Ga 4s and Ga 4p. A shell may have gaps between its marks, so its centre is a mean and needn't be a level. Weight in a distant band can pull a mark far out, and the centre too.", "Densities of states are of both spins, and are converged to about 5%, except beside narrow peaks and in dips. Those at the Fermi level are averaged over about 0.1 eV, so beside a steep edge they take in its tail.", "The rest of the states lies in shells that aren't named, such as most elements' outer s, or in no orbital, as between the atoms. Most metals' empty p shells aren't projected on, so their neighbours' counts and shares take in part of that weight.", "The remaining notes are on the crystal's structure and ground state.", "r²SCAN puts the magnetic metals Cr, Fe and Co too low in energy beside many of their compounds, so one that has been made can seem unstable, most of all where that element is among its competing phases."], "structure": {"cell": {"a": 8.021, "b": 10.56, "c": 4.055}, "sites": [["Co", "4i", 0, 0.2475, 0], ["Ni", "2a", 0, 0, 0], ["Ga", "4j", 0, 0.1293, 0.5], ["Ga", "4j", 0, 0.3816, 0.5], ["Ga", "8p", 0.2411, 0.3754, 0]], "relaxed_in": "r²SCAN", "starting_structure": "a calculated one from the Alexandria database"}, "values": {"filled_shells": {"Co 3d": {"electrons_per_atom": 8.0, "centre_eV": -1.95, "lower_mark_eV": -3.8, "upper_mark_eV": -0.8}, "Ni 3d": {"electrons_per_atom": 8.8, "centre_eV": -2.75, "lower_mark_eV": -4.3, "upper_mark_eV": -1.2}, "Ga 4s": {"electrons_per_atom": 1.1, "centre_eV": -6.81, "lower_mark_eV": -10.2, "upper_mark_eV": -3.0}, "Ga 4p": {"electrons_per_atom": 2.1, "centre_eV": -4.04, "lower_mark_eV": -8.8, "upper_mark_eV": -0.9}}, "states_at_the_fermi_level_per_eV_per_atom": 0.48, "mean_states_per_eV_per_atom_in_ranges_from_the_fermi_level": {"−1.5 to 0 eV": 0.62, "−0.3 to 0 eV": 0.41, "0 to 0.3 eV": 0.52, "0 to 1.5 eV": 0.4}, "shares_at_the_fermi_level_percent": {"Ga 4p": 46, "Co 3d": 33, "Ni 3d": 11, "Ga 4s": 7, "the rest": 3}, "states_at_the_fermi_level_per_eV_per_atom_of_its_element": {"Co 3d": 0.87, "Ni 3d": 0.59, "Ga 4s": 0.05, "Ga 4p": 0.31}}, "ground_state": {"method": "r²SCAN", "program": "our DFT code", "energy_above_hull_meV_per_atom": 67, "magnetic_order": "none"}, "notes_on_the_results": {"notes": ["Within 1.5 eV of the Fermi level the density of states, per eV and atom and averaged over about 0.1 eV, is highest (1.08) at −1.45 eV. Within 1.5 eV of the Fermi level it is lowest (0.30) at +1.25 eV."]}, "run_times": {"this_property": ["Our DFT code, r²SCAN single point with density of states (11 atoms, 324 k-points, 1,936-point k-mesh for the density of states): 29 s on 16 vCPUs (AMD EPYC)."]}}